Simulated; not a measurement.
{"formula": "AgAu5Zn3", "space_group": "P6_3/mcm", "property": "relaxed structure and formation energy", "method": {"name": "r²SCAN", "program": "dft", "known_error": "On alloys and other crystals with few anions or none in our tests, it missed measured formation enthalpies by 0.05 eV per atom and volumes by 1.5% on average. Its competing phases and elements may have used any of our builds. Put on one zero, their energies agreed within 0.13 meV per atom in nine of ten, but about one magnetic run in fifty ended in another state."}, "notes": ["A learned potential took the relaxation's first steps, and DFT finished it. No distortion of lower symmetry was looked for, except any that an order of spins or orbitals brings, so the crystal may be unstable against one.", "The values with spin–orbit coupling rest on a further run, with no atom moved. All the others leave it out.", "The hull is built from a list of measured and predicted phases of these elements, in the same method. Most of those were relaxed by a learned potential and then loosely by DFT, which in a few left the potential's cell as it was.", "In our tests the cohesive energies of 22 transition metals missed by 0.4 eV per atom on average, and a compound carries its elements' errors in proportion.", "The states at the Fermi level are averaged over about 0.1 eV.", "A label such as Au1 counts that element's sites, in the structure's order.", "The formation energy is relative to fcc Ag, fcc Au and hcp Zn.", "Our list of phases has no other structure of this formula, so none was compared."], "structure": {"cell": {"a": 7.786, "c": 5.617}, "sites": [["Ag", "2b", 0, 0, 0], ["Au", "4d", "1/3", "2/3", 0], ["Au", "6g", 0.3278, 0, 0.25], ["Zn", "6g", 0.663, 0, 0.25]], "relaxed_in": "r²SCAN", "before_relaxation": {"source": "a calculated one from the Alexandria database", "space_group": "P6_3/mcm", "cell": {"a": 7.866, "c": 5.692}, "sites": [["Ag", "2b", 0, 0, 0], ["Au", "4d", "1/3", "2/3", 0], ["Au", "6g", 0.3284, 0, 0.25], ["Zn", "6g", 0.663, 0, 0.25]]}}, "values": {"formation_energy_eV_per_atom": -0.165, "energy_above_hull_meV_per_atom": 18, "cohesive_energy_eV_per_atom": 2.88, "band_gap_eV": 0.0, "states_at_fermi_level_per_eV_per_atom": 0.26, "unenhanced_sommerfeld_coefficient_mJ_per_K2_per_mol_of_atoms": 0.61, "density_g_per_cm3": 14.52, "volume_Å3_per_atom": 16.38, "magnetic_order": "none", "formation_energy_with_spin_orbit_eV_per_atom": -0.169, "band_gap_with_spin_orbit_eV": 0.0, "states_at_fermi_level_with_spin_orbit_per_eV_per_atom": 0.27, "dimensions_of_bonding": 3, "is_polar": false, "nearest_neighbours_Å": {"Au–Zn": 2.59, "Ag–Ag": 2.81, "Au–Au": 2.81}, "neighbours": {"Ag": "2 Ag at 2.81 Å, 6 Au at 2.91 Å and 6 Zn at 2.98 Å", "Au1": "8 Au (2 at 2.81 and 6 at 2.97 Å) and 6 Zn at 2.94 Å", "Au2": "5 Zn (2 at 2.59, 1 at 2.61 and 2 at 2.81 Å), 2 Ag at 2.91 Å and 4 Au at 2.97 Å", "Zn": "9 Au at 2.59 to 2.94 Å and 2 Ag at 2.98 Å"}, "shortest_distances_of_other_pairs_Å": {"Zn–Zn": 3.79}, "lowest_mixture_of_other_formulas": [{"formula": "Au5Zn3", "space_group": "Ibam", "share_of_atoms": 0.444, "formation_energy_eV_per_atom": -0.192, "structure_is_from": "the Materials Project"}, {"formula": "AgAu2Zn", "space_group": "P4/mmm", "share_of_atoms": 0.444, "formation_energy_eV_per_atom": -0.162, "structure_is_by_analogy": true}, {"formula": "AuZn", "space_group": "P2_13", "share_of_atoms": 0.111, "formation_energy_eV_per_atom": -0.232, "structure_is_by_analogy": true}], "energy_above_that_mixture_meV_per_atom": 18}, "notes_on_the_results": {"notes": ["The AuZn in the mixture lies 10 meV per atom below a measured form, which is in space group Pm-3m (COD 1510322).", "The relaxed crystal is itself among the listed phases, one from Alexandria.", "No lower state came from starting with parallel spins."]}, "run_times": {"relaxation_and_ground_state": ["The learned potential PET-MAD, first guess at the structure, which DFT may not use (18 atoms): 12 s on 4 vCPUs (AMD EPYC).", "r²SCAN single point, 2 runs (18 atoms): 28 s (36 k-points, spin-polarised) and 35 s (175 k-points, light settings) on 4 vCPUs (Intel Xeon).", "r²SCAN single point, 3 runs (18 atoms): from 7 s (175 k-points, spin-polarised, light settings) to 18 s (441 k-points) on 16 vCPUs, summing to 41 s.", "r²SCAN relaxation, 2 runs (18 atoms): 25 s (441 k-points, 4 steps) and 28 s (175 k-points, 5 steps) on 16 vCPUs (Intel Xeon).", "r²SCAN single point with band energies (18 atoms, 175 k-points, bands at 96 k-points): 31 s on 16 vCPUs (Intel Xeon).", "r²SCAN single point with density of states (18 atoms, 80 k-points, 640-point k-mesh for the density of states): 8 s on 16 vCPUs (AMD EPYC).", "r²SCAN+SOC single point with density of states (18 atoms, 80 k-points, 640-point k-mesh for the density of states): 50 s on 16 vCPUs (Intel Xeon).", "Together these used 54 vCPU-minutes."]}}